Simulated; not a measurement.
{"formula": "Sn4GeS6", "space_group": "Cc", "property": "band gap under pressure", "method": {"name": "r²SCAN+rVV10, from cells of slightly less and more volume with the shape and atoms relaxed, at 0 K", "program": "dft", "known_error": "In our tests of r²SCAN on nine mostly stiff crystals without moments, the gap's dE/d ln V was on average 1.0 eV from the measured one and its dE/dP 7 meV per GPa, though a soft crystal's error per GPa can be many times that."}, "notes": ["The slopes leave out spin–orbit coupling, which can change them.", "The remaining notes are on the crystal's structure and ground state.", "The gap in r²SCAN+rVV10 is typically 20 to 30% too narrow, by our tests."], "caution": "Some of these results are doubtful; see the notes after them.", "values": {"gap_slope_with_pressure_meV_per_GPa": -83.7, "gap_slope_with_log_volume_eV": 1.87, "least_direct_gap_slope_with_log_volume_eV": 1.54, "hydrostatic_bulk_modulus_GPa": 22.3}, "structure": {"cell": {"a": 16.322, "b": 6.923, "c": 13.354, "beta": 125.59}, "sites": [["Sn", "4a", 0, 0.043, 0], ["Sn", "4a", 0.0267, 0.4002, 0.2954], ["Sn", "4a", 0.1804, 0.1948, 0.8034], ["Sn", "4a", 0.3247, 0.3132, 0.1936], ["Ge", "4a", 0.2692, 0.2077, 0.5893], ["S", "4a", 0.0296, 0.223, 0.845], ["S", "4a", 0.1093, 0.2663, 0.5205], ["S", "4a", 0.1441, 0.1423, 0.2146], ["S", "4a", 0.3124, 0.4559, 0.5287], ["S", "4a", 0.3078, 0.0609, 0.0319], ["S", "4a", 0.3632, 0.1766, 0.7916]], "relaxed_in": "r²SCAN+rVV10", "starting_structure": "a calculated one from the Alexandria database"}, "ground_state": {"method": "r²SCAN+rVV10", "program": "dft", "energy_above_hull_meV_per_atom": 110, "band_gap_eV": 1.3, "band_gap_with_spin_orbit_eV": 1.27, "magnetic_order": "none"}, "notes_on_the_results": {"notes": ["With 2% less and more volume (steps of 0.02 in ln V), and the shape and atoms relaxed, the pressure changes by +0.46 and −0.43 GPa, which is a bulk modulus of 22.3 GPa. Each 1% of volume changes a by 0.20%, b by 0.41% and c by 0.62%, and the angles too.", "The r²SCAN+rVV10 gap changes by −37 meV when squeezed and by +38 meV when stretched, so dE/d ln V is 1.87 eV and dE/dP is −83.7 meV per GPa.", "The least direct gap changes by −32 meV when squeezed and by +30 meV when stretched, so its dE/d ln V is 1.54 eV and its dE/dP is −69.1 meV per GPa.", "In this method a strain lowers the structure's energy, so it is mechanically unstable, and these results are for it with its symmetry kept."]}, "run_times": {"this_property": ["r²SCAN+rVV10 relaxation in a fixed cell, 7 runs (22 atoms, 72 k-points): from 40 s (4 steps) to 2.0 min (6 steps) on 16 vCPUs (Intel Xeon), summing to 9.9 min.", "r²SCAN+rVV10 single point with band energies, 3 runs (22 atoms, 24 k-points, bands at 53 k-points): 19 to 49 s each on 16 vCPUs, summing to 1.8 min.", "Together these used 3.1 vCPU-hours."]}}